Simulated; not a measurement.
{"formula": "InTa(PO4)2(SO4)", "space_group": "Cc", "property": "electric field gradients and quadrupole couplings", "method": {"name": "r²SCAN", "program": "dft", "known_error": "In our tests on 74 crystals, 83 quadrupole couplings of various elements lay typically 10% from the measured ones, and within 25% four times in five, though small ones can be far off."}, "notes": ["The gradients are for atoms at rest. Vzz is the tensor's principal value of largest size. A coupling is the size of eQVzz/h, for the isotope's tabulated quadrupole moment Q (Stone, IAEA, INDC(NDS)-0833, 2021). A site's number counts its element's sites in the structure's order.", "Spin–orbit coupling is left out, which can move the gradients at and beside In and Ta. In our tests it moved some heavy elements' by next to nothing, and Bi's in Bi₂Se₃ by over half.", "The remaining notes are on the crystal's structure and ground state.", "In a wide-gap oxide of Ti, V, Nb, Ta, Mo or W, the gap in r²SCAN is typically 0 to 15% below the measured edge of absorption, by our tests."], "caution": "The crystal's structure or ground state is in some doubt; see the notes after the results.", "structure": {"cell": {"a": 14.635, "b": 8.496, "c": 9.374, "beta": 121.42}, "sites": [["In", "4a", 0.0069, 0.2463, 0.0179], ["Ta", "4a", 0.2061, 0.2586, 0.6148], ["P", "4a", 0.1078, 0.4658, 0.8152], ["P", "4a", 0.4628, 0.3917, 0.8137], ["S", "4a", 0.2503, 0.0971, 0.3188], ["O", "4a", 0.0242, 0.4351, 0.1765], ["O", "4a", 0.0646, 0.3398, 0.8747], ["O", "4a", 0.0559, 0.1979, 0.4676], ["O", "4a", 0.1796, 0.2073, 0.1891], ["O", "4a", 0.1889, 0.4276, 0.4662], ["O", "4a", 0.1786, 0.3861, 0.7544], ["O", "4a", 0.2391, 0.1082, 0.4679], ["O", "4a", 0.2198, 0.0679, 0.7569], ["O", "4a", 0.3599, 0.122, 0.363], ["O", "4a", 0.3593, 0.2899, 0.7534], ["O", "4a", 0.4443, 0.4489, 0.3622], ["O", "4a", 0.4864, 0.4011, 0.6762]], "relaxed_in": "r²SCAN", "starting_structure": "a calculated one from the Materials Project"}, "values": {"sites": {"In": {"Vzz_1e21_V_per_m2": 12.1, "asymmetry": 0.15, "Vzz_axis": "at 78° to its shortest bond (to O)", "isotope": "115In", "quadrupole_coupling_size_MHz": 226, "highest_NQR_line_MHz": 37.6}, "Ta": {"Vzz_1e21_V_per_m2": -18.7, "asymmetry": 0.52, "isotope": "181Ta", "quadrupole_coupling_size_MHz": 1434, "highest_NQR_line_MHz": 299}, "P1": {"Vzz_1e21_V_per_m2": -5.03, "asymmetry": 0.42}, "P2": {"Vzz_1e21_V_per_m2": -4.3, "asymmetry": 0.48}, "S": {"Vzz_1e21_V_per_m2": -3.15, "asymmetry": 0.4, "isotope": "33S", "quadrupole_coupling_size_MHz": 5.29, "highest_NQR_line_MHz": 2.71}, "O1": {"Vzz_1e21_V_per_m2": 9.85, "asymmetry": 0.17, "isotope": "17O", "quadrupole_coupling_size_MHz": 6.1, "highest_NQR_line_MHz": 1.82}, "O2": {"Vzz_1e21_V_per_m2": 11.0, "asymmetry": 0.22, "isotope": "17O", "quadrupole_coupling_size_MHz": 6.84, "highest_NQR_line_MHz": 2.03}, "O3": {"Vzz_1e21_V_per_m2": 9.7, "asymmetry": 0.15, "isotope": "17O", "quadrupole_coupling_size_MHz": 6.0, "highest_NQR_line_MHz": 1.79}, "O4": {"Vzz_1e21_V_per_m2": 13.8, "asymmetry": 0.12, "isotope": "17O", "quadrupole_coupling_size_MHz": 8.56, "highest_NQR_line_MHz": 2.56}, "O5": {"Vzz_1e21_V_per_m2": 9.69, "asymmetry": 0.08, "isotope": "17O", "quadrupole_coupling_size_MHz": 6.0, "highest_NQR_line_MHz": 1.8}, "O6": {"Vzz_1e21_V_per_m2": 9.71, "asymmetry": 0.01, "isotope": "17O", "quadrupole_coupling_size_MHz": 6.01, "highest_NQR_line_MHz": 1.8}, "O7": {"Vzz_1e21_V_per_m2": 15.1, "asymmetry": 0.13, "isotope": "17O", "quadrupole_coupling_size_MHz": 9.34, "highest_NQR_line_MHz": 2.79}, "O8": {"Vzz_1e21_V_per_m2": 14.9, "asymmetry": 0.13, "isotope": "17O", "quadrupole_coupling_size_MHz": 9.22, "highest_NQR_line_MHz": 2.76}, "O9": {"Vzz_1e21_V_per_m2": 14.3, "asymmetry": 0.24, "isotope": "17O", "quadrupole_coupling_size_MHz": 8.84, "highest_NQR_line_MHz": 2.62}, "O10": {"Vzz_1e21_V_per_m2": 9.82, "asymmetry": 0.13, "isotope": "17O", "quadrupole_coupling_size_MHz": 6.08, "highest_NQR_line_MHz": 1.82}, "O11": {"Vzz_1e21_V_per_m2": 10.8, "asymmetry": 0.35, "isotope": "17O", "quadrupole_coupling_size_MHz": 6.72, "highest_NQR_line_MHz": 1.97}, "O12": {"Vzz_1e21_V_per_m2": 9.8, "asymmetry": 0.22, "isotope": "17O", "quadrupole_coupling_size_MHz": 6.06, "highest_NQR_line_MHz": 1.8}}}, "ground_state": {"method": "r²SCAN", "program": "dft", "energy_above_hull_meV_per_atom": 40, "magnetic_order": "none"}, "notes_on_the_results": {"notes": ["Among the atoms of In, Vzz lies along 2 different directions.", "By Löwdin's projections, In's p orbital along the axis of Vzz holds 0.35 electrons, and the two across it 0.37 each on average. These counts move charge from anions to cations, so they compare only between sites with like neighbours, and to about 0.03 electron. In our tests an imbalance of under 0.2 electron followed the gradient poorly.", "The remaining notes are on the crystal's structure and ground state.", "The crystal's relaxation moved far from the starting structure."]}, "run_times": {"this_property": ["r²SCAN single point with electric field gradients (34 atoms, 84 k-points): 19 s on 16 vCPUs (AMD EPYC).", "r²SCAN single point (34 atoms, 84 k-points): 36 s on 16 vCPUs (AMD EPYC).", "Together these used 15 vCPU-minutes."]}}